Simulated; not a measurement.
{"formula": "Y4CoAl", "space_group": "F-43m", "property": "Bader charges", "method": {"name": "r²SCAN, with Bader's analysis of the density", "program": "our DFT code", "known_error": "In our tests on over 100 crystals, our DFT code's and VASP's mean charges of an element differed by 0.01 e in the median, and by about 0.3 e at most, in perchlorates, where our DFT code's match a calculation with all the electrons."}, "notes": ["Sites are numbered by element in the order of the structure's list, and are given only where an element's atoms differ by 0.05 e or more.", "A Bader charge is not an oxidation state: in a salt it's usually smaller, and in an alloy it also counts how the atoms share the space.", "Our own script averages the atoms' charges, and gives any maximum of the density on a bond between two like atoms of a non-metal or metalloid to those atoms.", "Electrons between the atoms, as in an electride, count as an atom's unless the density has a maximum there.", "The remaining notes are on the crystal's structure and ground state.", "r²SCAN puts the magnetic metals Cr, Fe and Co too low in energy beside many of their compounds, so one that has been made can seem unstable, most of all where that element is among its competing phases.", "r²SCAN can give a metal moments that are too large, or that the real one lacks, and can choose the wrong order."], "caution": "The crystal's structure or ground state is in some doubt; see the notes after the results.", "structure": {"cell": {"a": 13.371}, "sites": [["Y", "16e", 0.0999, 0.0999, 0.0999], ["Y", "24f", 0.3109, 0, 0], ["Y", "24g", 0.5585, 0.25, 0.25], ["Co", "16e", 0.8907, 0.8907, 0.8907], ["Al", "16e", 0.327, 0.327, 0.327]], "relaxed_in": "r²SCAN", "starting_structure": "a calculated one from the Open Quantum Materials Database"}, "values": {"mean_charges_e": {"Y": 1.08, "Co": -2.49, "Al": -1.59}, "charges_of_unlike_sites_e": {"Y1": 1.24, "Y2": 0.91, "Y3": 1.16}, "mean_basin_volumes_Å3": {"Y": 20.8, "Co": 30.9, "Al": 32.5}, "electrons_outside_the_atoms_per_formula_unit": 0.26}, "ground_state": {"method": "r²SCAN", "program": "our DFT code", "energy_above_hull_meV_per_atom": 16, "magnetic_order": "ferrimagnetic", "kind_of_order_is_decided_in_this_method": false}, "notes_on_the_results": {"notes": ["The density has maxima away from the nuclei, whose 0.26 electrons per formula unit belong to no atom.", "The remaining notes are on the crystal's structure and ground state.", "The magnetic order is undecided, since the lowest states are too close to rank with confidence."]}, "run_times": {"this_property": ["Our DFT code, r²SCAN single point with Bader charges (24 atoms, 6×6×6 k-mesh, spin-polarised): 87 s on 16 vCPUs (Intel Xeon)."]}}